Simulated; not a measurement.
{"formula": "YAuSnSe3", "space_group": "Pnma", "property": "Bader charges", "method": {"name": "r²SCAN+rVV10, with Bader's analysis of the density", "program": "our DFT code", "known_error": "In our tests on over 100 crystals, our DFT code's and VASP's mean charges of an element differed by 0.01 e in the median, and by about 0.3 e at most, in perchlorates, where our DFT code's match a calculation with all the electrons."}, "notes": ["Sites are numbered by element in the order of the structure's list, and are given only where an element's atoms differ by 0.05 e or more.", "A Bader charge is not an oxidation state: in a salt it's usually smaller, and in an alloy it also counts how the atoms share the space.", "Our own script averages the atoms' charges, and gives any maximum of the density on a bond between two like atoms of a non-metal or metalloid to those atoms.", "The values leave out spin–orbit coupling."], "caution": "The crystal's structure or ground state is in some doubt; see the notes after the results.", "structure": {"cell": {"a": 10.211, "b": 4.11, "c": 15.021}, "sites": [["Y", "4c", 0.1735, 0.25, 0.0326], ["Au", "4c", 0.1961, 0.25, 0.3473], ["Sn", "4c", 0.502, 0.25, 0.7951], ["Se", "4c", 0.144, 0.25, 0.5049], ["Se", "4c", 0.3099, 0.25, 0.2049], ["Se", "4c", 0.4915, 0.25, 0.6107]], "relaxed_in": "r²SCAN+rVV10", "starting_structure": "a calculated one from the Open Quantum Materials Database"}, "values": {"mean_charges_e": {"Y": 1.95, "Au": -0.19, "Sn": 1.02, "Se": -0.93}, "charges_of_unlike_sites_e": {"Se1": -0.86, "Se2": -0.71, "Se3": -1.21}, "mean_basin_volumes_Å3": {"Y": 15.3, "Au": 27.0, "Sn": 22.7, "Se": 30.9}}, "ground_state": {"method": "r²SCAN+rVV10", "program": "our DFT code", "energy_above_hull_meV_per_atom": 43, "magnetic_order": "none"}, "notes_on_the_results": {"notes": ["The remaining notes are on the crystal's structure and ground state.", "The crystal's relaxation moved far from the starting structure.", "In r²SCAN+rVV10, a gap as narrow as this crystal's is often half the real one, or less."]}, "run_times": {"this_property": ["Our DFT code, r²SCAN+rVV10 single point with Bader charges (24 atoms, 60 k-points): 25 s on 16 vCPUs (AMD EPYC)."]}}